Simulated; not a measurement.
{"material": "amorphous Al₀.₈Sc₀.₂O₁.₅ on Ge", "family": "amorphous insulators on silicon, germanium and other cubic channels", "design": {"channel": "Ge", "host": "Al", "guest": "Sc", "share": 0.2, "nitrogen": 0}, "what": "one periodic stack of amorphous Al₀.₈Sc₀.₂O₁.₅ and Ge(001), with two interfaces", "formula": "Al48Sc12Ge88O106", "method": "A stack is periodic, with two abrupt interfaces on Ge(001), and has no native oxide, interlayer, hydrogen or fixed charge. The insulator has just enough extra anions to take the electrons of the faces' cut bonds. The insulator was melted and quenched between the faces by the learned potential PET-MAD, with every mass set to 25 u, under restraints that keep the channel whole, its back bonds free of anions, the anions apart and the film unpolarised. Then r²SCAN relaxed it for up to about eight steps at one k-point, with the channel's inner planes held, and lined up the two sides by the potentials at their atoms. The insulator's edges are medians over 6 cells of the glass alone, which PET-MAD quenched and r²SCAN relaxed. They are from PBE0 with 1/ε∞ of exact exchange, in one snapshot of PET-MAD's zero-point and 300 K vibrations. The channel's edges are HSE06's at r²SCAN's lattice, with the valence edge raised as spin–orbit coupling raises r²SCAN's. The code is our DFT code, but for the channel's lattice and spin–orbit shift and the glass's ε∞, which are VASP's.", "check_against_measurements": {"summary": "This method failed its check, against internal photoemission from one group on 12 channels and photoemission from seven groups on silicon. Between channels, a change in the insulator's conduction edge over the channel's valence edge was 0.68 eV off (root mean square), where 0.5 was allowed and predicting no change gives 0.70. A change of insulator was 0.69 eV off for electrons, against 0.64, and 0.87 for holes, against 0.92. Without silica, both were about twice as far off as predicting no change. Against internal photoemission, the conduction edges of insulators other than silica lay 0.5 eV too low on silicon, on average, and 0.5 eV too high on germanium. Barriers for holes were 0.7 eV too high on average, and Al₂O₃'s and HfO₂'s on silicon 0.9 to 2.3 eV too high. Nine of the alloy channels weren't compared, SiGe among them. The channel's gap, which the barrier for electrons subtracts, is unchecked, as are the density, the permittivity and the bonds.", "properties": {}}, "caveats": ["The potential feels no long-range field, and it sets where the ions near the interface end up, and so the interface's dipole. Melting eight pairs again in r²SCAN moved their mean barriers by up to 0.7 eV, and the standard errors leave that out.", "A stack has a gap if r²SCAN gives it over 0.3 eV at its one k-point. The others are averaged in, and the mean is unsound if they are the majority.", "By our own rule, a cell is partly crystallised if its cations' strongest Bragg peak is over half a perfect crystal's. Glassy ones have 0.15 to 0.4 of it, and some lie between.", "The hybrid's gaps of these glasses can miss those of real films by about 2 eV either way. Silica's is 9.9 eV against a measured 8.9 (Afanas'ev and Stesmans, 2000)."], "against_photoemission": "This very pair wasn't compared. In the check's Al₂O₃ on Ge, the insulator's conduction edge over the channel's valence edge is 0.58 eV above one group's measured value, and the barrier for holes is 0.48 eV above what follows from that group's gap of the insulator. This design may miss by another amount.", "this_stack": {"electron_barrier_ev": 2.898, "hole_barrier_ev": 3.466, "r2scan_gap_at_one_k_point_ev": 0.484}, "mean_of_all_stacks": {"electron_barrier_ev": 2.719, "hole_barrier_ev": 3.645, "percent_with_a_gap": 90.0}, "partly_crystallised": false, "strongest_bragg_peak_of_the_cations": 0.189, "mean_atom_of_the_channel_faces": {"bonds_to_insulator_anions": 2.125, "bonds_to_insulator_cations": 0.062, "bonds_along_the_face": 0.0, "share_with_under_four_bonds": 0.125}, "largest_force_left_ev_angstrom": 0.255, "quench_ps": 13.8, "structure_from_learned_potential": {"lattice_angstrom": [[11.361, 0.0, 0.0], [0.0, 11.361, 0.0], [0.0, 0.0, 31.04]], "sites_fractional": [["Ge", 0.99, 0.9763, 0.4613], ["Ge", 0.2831, 0.2584, 0.4628], ["Ge", 0.9872, 0.4934, 0.4766], ["Ge", 0.2623, 0.7714, 0.4584], ["Ge", 0.4892, 0.9608, 0.4532], ["Ge", 0.7733, 0.2809, 0.4543], ["Ge", 0.4882, 0.4819, 0.4542], ["Ge", 0.7759, 0.7742, 0.4507], ["Ge", 0.1276, 0.3754, 0.421], ["Ge", 0.3861, 0.1224, 0.4137], ["Ge", 0.1256, 0.8772, 0.4112], ["Ge", 0.37, 0.6265, 0.4133], ["Ge", 0.6318, 0.3801, 0.4075], ["Ge", 0.8851, 0.1271, 0.4156], ["Ge", 0.6299, 0.8697, 0.4052], ["Ge", 0.8904, 0.6196, 0.4153], ["Ge", 0.0077, 0.2527, 0.3693], ["Ge", 0.2525, 0.005, 0.3674], ["Ge", 0.0026, 0.7492, 0.3667], ["Ge", 0.246, 0.4967, 0.3691], ["Ge", 0.5031, 0.2492, 0.366], ["Ge", 0.7548, 0.0078, 0.3667], ["Ge", 0.4978, 0.7441, 0.3652], ["Ge", 0.7567, 0.5094, 0.3661], ["Ge", 0.125, 0.125, 0.3202], ["Ge", 0.375, 0.375, 0.3202], ["Ge", 0.125, 0.625, 0.3202], ["Ge", 0.375, 0.875, 0.3202], ["Ge", 0.625, 0.125, 0.3202], ["Ge", 0.875, 0.375, 0.3202], ["Ge", 0.625, 0.625, 0.3202], ["Ge", 0.875, 0.875, 0.3202], ["Ge", 0.0, 0.0, 0.2745], ["Ge", 0.25, 0.25, 0.2745], ["Ge", 0.0, 0.5, 0.2745], ["Ge", 0.25, 0.75, 0.2745], ["Ge", 0.5, 0.0, 0.2745], ["Ge", 0.75, 0.25, 0.2745], ["Ge", 0.5, 0.5, 0.2745], ["Ge", 0.75, 0.75, 0.2745], ["Ge", 0.125, 0.375, 0.2287], ["Ge", 0.375, 0.125, 0.2287], ["Ge", 0.125, 0.875, 0.2287], ["Ge", 0.375, 0.625, 0.2287], ["Ge", 0.625, 0.375, 0.2287], ["Ge", 0.875, 0.125, 0.2287], ["Ge", 0.625, 0.875, 0.2287], ["Ge", 0.875, 0.625, 0.2287], ["Ge", 0.0, 0.25, 0.183], ["Ge", 0.25, 0.0, 0.183], ["Ge", 0.0, 0.75, 0.183], ["Ge", 0.25, 0.5, 0.183], ["Ge", 0.5, 0.25, 0.183], ["Ge", 0.75, 0.0, 0.183], ["Ge", 0.5, 0.75, 0.183], ["Ge", 0.75, 0.5, 0.183], ["Ge", 0.125, 0.125, 0.1372], ["Ge", 0.375, 0.375, 0.1372], ["Ge", 0.125, 0.625, 0.1372], ["Ge", 0.375, 0.875, 0.1372], ["Ge", 0.625, 0.125, 0.1372], ["Ge", 0.875, 0.375, 0.1372], ["Ge", 0.625, 0.625, 0.1372], ["Ge", 0.875, 0.875, 0.1372], ["Ge", 0.0018, 0.9991, 0.0895], ["Ge", 0.2534, 0.2498, 0.0917], ["Ge", 0.0075, 0.496, 0.0906], ["Ge", 0.2545, 0.7476, 0.0906], ["Ge", 0.5111, 0.9935, 0.0903], ["Ge", 0.7557, 0.2449, 0.0898], ["Ge", 0.5105, 0.4955, 0.0899], ["Ge", 0.7492, 0.7547, 0.0897], ["Ge", 0.1373, 0.3736, 0.0434], ["Ge", 0.387, 0.1278, 0.05], ["Ge", 0.1323, 0.873, 0.0443], ["Ge", 0.3922, 0.6301, 0.0468], ["Ge", 0.6411, 0.3751, 0.0418], ["Ge", 0.8665, 0.1106, 0.0415], ["Ge", 0.6464, 0.8918, 0.039], ["Ge", 0.8876, 0.6323, 0.0486], ["Ge", 0.9907, 0.2597, 0.0007], ["Ge", 0.2551, 0.0157, 0.0055], ["Ge", 0.0274, 0.7277, 0.9968], ["Ge", 0.2713, 0.5075, 0.0013], ["Ge", 0.4925, 0.2619, 0.0001], ["Ge", 0.8422, 0.9196, 0.9826], ["Ge", 0.524, 0.7425, 0.9974], ["Ge", 0.787, 0.4988, 0.0003], ["O", 0.1611, 0.6373, 0.6901], ["O", 0.9178, 0.2898, 0.8575], ["O", 0.0895, 0.838, 0.5835], ["O", 0.9019, 0.5092, 0.8631], ["O", 0.0456, 0.0636, 0.7119], ["O", 0.7956, 0.065, 0.7255], ["O", 0.2978, 0.5685, 0.8556], ["O", 0.9241, 0.2441, 0.6775], ["O", 0.4454, 0.9767, 0.7666], ["O", 0.7678, 0.5424, 0.5488], ["O", 0.223, 0.0571, 0.5828], ["Al", 0.8713, 0.188, 0.905], ["Al", 0.83, 0.1179, 0.5878], ["O", 0.6911, 0.7423, 0.6736], ["O", 0.4497, 0.5015, 0.5915], ["Al", 0.451, 0.9205, 0.9271], ["Al", 0.1303, 0.8295, 0.7938], ["Al", 0.5914, 0.0413, 0.7433], ["Al", 0.7142, 0.6817, 0.9361], ["Al", 0.7162, 0.8966, 0.6694], ["Sc", 0.1112, 0.2236, 0.6989], ["O", 0.1605, 0.3861, 0.7264], ["Al", 0.5736, 0.0688, 0.6353], ["O", 0.8051, 0.5537, 0.946], ["O", 0.1971, 0.7205, 0.5047], ["Sc", 0.6944, 0.8681, 0.5537], ["O", 0.8337, 0.7833, 0.5762], ["Al", 0.9719, 0.5879, 0.8214], ["O", 0.07, 0.8311, 0.6724], ["Al", 0.3933, 0.4017, 0.9289], ["Al", 0.2687, 0.1843, 0.8636], ["O", 0.3485, 0.103, 0.8258], ["O", 0.0161, 0.8795, 0.7562], ["Al", 0.1571, 0.6309, 0.9304], ["O", 0.6643, 0.6631, 0.8827], ["O", 0.9179, 0.4029, 0.9891], ["Al", 0.434, 0.821, 0.7812], ["O", 0.7851, 0.3115, 0.9228], ["Al", 0.4901, 0.5546, 0.7662], ["O", 0.3829, 0.3709, 0.9861], ["O", 0.5538, 0.1917, 0.7603], ["Al", 0.7841, 0.1704, 0.684], ["O", 0.3918, 0.7013, 0.6448], ["O", 0.0995, 0.6665, 0.8008], ["O", 0.8796, 0.4904, 0.7841], ["O", 0.5763, 0.9848, 0.499], ["O", 0.2567, 0.1817, 0.5093], ["O", 0.2554, 0.9429, 0.669], ["O", 0.3269, 0.5465, 0.7545], ["O", 0.6255, 0.361, 0.5823], ["Al", 0.7775, 0.393, 0.5732], ["O", 0.9522, 0.0171, 0.5891], ["O", 0.2536, 0.1926, 0.6602], ["Sc", 0.3854, 0.7247, 0.866], ["O", 0.5661, 0.1163, 0.6893], ["Sc", 0.7151, 0.7925, 0.8338], ["O", 0.8657, 0.4699, 0.6126], ["Al", 0.9387, 0.8527, 0.6159], ["Sc", 0.9286, 0.4341, 0.9192], ["O", 0.1428, 0.1072, 0.9845], ["O", 0.0031, 0.612, 0.5457], ["O", 0.5065, 0.5904, 0.8217], ["O", 0.3033, 0.7547, 0.8047], ["O", 0.0021, 0.2309, 0.942], ["Al", 0.3371, 0.5734, 0.6182], ["O", 0.828, 0.0463, 0.9443], ["O", 0.6891, 0.5895, 0.7348], ["O", 0.1069, 0.8954, 0.8449], ["O", 0.2304, 0.7488, 0.904], ["O", 0.8582, 0.9174, 0.6569], ["O", 0.7513, 0.1221, 0.8736], ["Al", 0.8131, 0.6484, 0.7658], ["O", 0.7212, 0.3008, 0.706], ["Al", 0.0138, 0.6894, 0.6858], ["Al", 0.6329, 0.7497, 0.7283], ["O", 0.0989, 0.3433, 0.6372], ["Sc", 0.7857, 0.5804, 0.6766], ["Al", 0.128, 0.9335, 0.7117], ["O", 0.899, 0.6773, 0.7207], ["O", 0.6739, 0.4167, 0.8427], ["O", 0.5238, 0.8307, 0.8287], ["O", 0.3509, 0.964, 0.9659], ["O", 0.4855, 0.7753, 0.9426], ["O", 0.3905, 0.3744, 0.4801], ["Al", 0.243, 0.5942, 0.8018], ["Sc", 0.5081, 0.0267, 0.8383], ["O", 0.8675, 0.8838, 0.4753], ["O", 0.3257, 0.3021, 0.5823], ["O", 0.8575, 0.2629, 0.5736], ["O", 0.4896, 0.7112, 0.7453], ["Al", 0.0022, 0.1886, 0.8258], ["O", 0.6194, 0.9068, 0.7144], ["O", 0.524, 0.4484, 0.9043], ["O", 0.1604, 0.6288, 0.9905], ["Al", 0.1256, 0.7011, 0.5538], ["O", 0.7616, 0.2707, 0.7951], ["Sc", 0.872, 0.3519, 0.7383], ["Al", 0.0883, 0.9918, 0.5634], ["Al", 0.2088, 0.4449, 0.8678], ["O", 0.587, 0.7245, 0.5663], ["O", 0.5135, 0.2342, 0.9447], ["O", 0.8663, 0.6973, 0.8175], ["Al", 0.7667, 0.1192, 0.8156], ["O", 0.7286, 0.1268, 0.6329], ["Al", 0.6451, 0.6203, 0.53], ["Al", 0.7328, 0.9795, 0.9054], ["O", 0.0104, 0.7002, 0.9415], ["O", 0.2354, 0.1871, 0.7527], ["O", 0.8676, 0.3869, 0.4793], ["O", 0.8285, 0.9021, 0.8676], ["O", 0.0682, 0.0027, 0.5078], ["Al", 0.9537, 0.3774, 0.6465], ["O", 0.694, 0.7377, 0.4968], ["O", 0.9368, 0.68, 0.6345], ["O", 0.9193, 0.4659, 0.6925], ["Al", 0.9793, 0.9395, 0.8746], ["Sc", 0.2225, 0.7765, 0.6442], ["Al", 0.8842, 0.62, 0.582], ["Al", 0.5912, 0.5349, 0.8634], ["O", 0.0066, 0.2673, 0.7712], ["Al", 0.8268, 0.3974, 0.8305], ["Al", 0.2948, 0.0606, 0.6363], ["O", 0.6358, 0.6399, 0.9836], ["Al", 0.9308, 0.012, 0.7477], ["O", 0.5766, 0.9846, 0.9021], ["O", 0.99, 0.0971, 0.8789], ["O", 0.5395, 0.4062, 0.7605], ["O", 0.6587, 0.0188, 0.7997], ["O", 0.3001, 0.5275, 0.9436], ["O", 0.5026, 0.3469, 0.6677], ["O", 0.6384, 0.5559, 0.6396], ["O", 0.6776, 0.2358, 0.4942], ["Al", 0.2372, 0.5084, 0.7079], ["Sc", 0.5618, 0.7167, 0.6288], ["O", 0.1021, 0.4958, 0.9047], ["Al", 0.159, 0.3136, 0.779], ["O", 0.2944, 0.4658, 0.656], ["O", 0.7462, 0.8371, 0.9425], ["Sc", 0.4713, 0.3681, 0.5465], ["O", 0.4321, 0.0814, 0.6104], ["O", 0.6167, 0.9154, 0.6234], ["Al", 0.338, 0.1561, 0.5593], ["Al", 0.6149, 0.1207, 0.5226], ["O", 0.2213, 0.0802, 0.9003], ["Al", 0.2514, 0.3285, 0.6316], ["O", 0.2234, 0.9311, 0.7594], ["O", 0.1646, 0.4469, 0.8121], ["O", 0.5486, 0.5176, 0.5056], ["O", 0.4823, 0.1874, 0.5374], ["Sc", 0.6245, 0.2861, 0.8977], ["Al", 0.2069, 0.9059, 0.8939], ["Al", 0.5979, 0.3015, 0.7994], ["O", 0.9129, 0.0723, 0.8016], ["O", 0.7222, 0.7805, 0.772], ["O", 0.378, 0.8675, 0.4745], ["O", 0.1507, 0.231, 0.8318], ["Al", 0.3081, 0.0622, 0.7726], ["O", 0.0668, 0.9351, 0.9239], ["O", 0.3637, 0.9081, 0.8799], ["Al", 0.0904, 0.0937, 0.9304], ["O", 0.3012, 0.3274, 0.8886], ["Al", 0.5645, 0.2813, 0.7127], ["Al", 0.5569, 0.4318, 0.6276], ["O", 0.5508, 0.2165, 0.8452], ["O", 0.7215, 0.0493, 0.5545], ["O", 0.2217, 0.6491, 0.5938]]}, "structure_after_r2scan": {"lattice_angstrom": [[11.361, 0.0, 0.0], [0.0, 11.361, 0.0], [0.0, 0.0, 31.04]], "sites_fractional": [["Ge", 0.9777, 0.9749, 0.4613], ["Ge", 0.267, 0.2536, 0.4613], ["Ge", 0.9746, 0.4743, 0.5098], ["Ge", 0.2513, 0.7668, 0.4573], ["Ge", 0.4797, 0.952, 0.4557], ["Ge", 0.7624, 0.2852, 0.4627], ["Ge", 0.4733, 0.4773, 0.4526], ["Ge", 0.7701, 0.7647, 0.4515], ["Ge", 0.1175, 0.3795, 0.4168], ["Ge", 0.3812, 0.1183, 0.4131], ["Ge", 0.1173, 0.8772, 0.4114], ["Ge", 0.3623, 0.6248, 0.4124], ["Ge", 0.6314, 0.3838, 0.4104], ["Ge", 0.8795, 0.1344, 0.4193], ["Ge", 0.6256, 0.8687, 0.4054], ["Ge", 0.897, 0.6033, 0.4186], ["Ge", 0.0024, 0.2509, 0.3685], ["Ge", 0.2484, 0.0013, 0.367], ["Ge", 0.9966, 0.7437, 0.3676], ["Ge", 0.2428, 0.4944, 0.367], ["Ge", 0.5037, 0.2487, 0.3675], ["Ge", 0.7531, 0.009, 0.3681], ["Ge", 0.495, 0.7429, 0.3651], ["Ge", 0.7572, 0.5098, 0.3666], ["Ge", 0.125, 0.125, 0.3202], ["Ge", 0.375, 0.375, 0.3202], ["Ge", 0.125, 0.625, 0.3202], ["Ge", 0.375, 0.875, 0.3202], ["Ge", 0.625, 0.125, 0.3202], ["Ge", 0.875, 0.375, 0.3202], ["Ge", 0.625, 0.625, 0.3202], ["Ge", 0.875, 0.875, 0.3202], ["Ge", 0.0, 0.0, 0.2745], ["Ge", 0.25, 0.25, 0.2745], ["Ge", 0.0, 0.5, 0.2745], ["Ge", 0.25, 0.75, 0.2745], ["Ge", 0.5, 0.0, 0.2745], ["Ge", 0.75, 0.25, 0.2745], ["Ge", 0.5, 0.5, 0.2745], ["Ge", 0.75, 0.75, 0.2745], ["Ge", 0.125, 0.375, 0.2287], ["Ge", 0.375, 0.125, 0.2287], ["Ge", 0.125, 0.875, 0.2287], ["Ge", 0.375, 0.625, 0.2287], ["Ge", 0.625, 0.375, 0.2287], ["Ge", 0.875, 0.125, 0.2287], ["Ge", 0.625, 0.875, 0.2287], ["Ge", 0.875, 0.625, 0.2287], ["Ge", 0.0, 0.25, 0.183], ["Ge", 0.25, 0.0, 0.183], ["Ge", 0.0, 0.75, 0.183], ["Ge", 0.25, 0.5, 0.183], ["Ge", 0.5, 0.25, 0.183], ["Ge", 0.75, 0.0, 0.183], ["Ge", 0.5, 0.75, 0.183], ["Ge", 0.75, 0.5, 0.183], ["Ge", 0.125, 0.125, 0.1372], ["Ge", 0.375, 0.375, 0.1372], ["Ge", 0.125, 0.625, 0.1372], ["Ge", 0.375, 0.875, 0.1372], ["Ge", 0.625, 0.125, 0.1372], ["Ge", 0.875, 0.375, 0.1372], ["Ge", 0.625, 0.625, 0.1372], ["Ge", 0.875, 0.875, 0.1372], ["Ge", 0.9972, 0.9975, 0.0894], ["Ge", 0.2456, 0.2553, 0.0922], ["Ge", 0.0007, 0.4966, 0.0911], ["Ge", 0.2517, 0.7501, 0.0912], ["Ge", 0.5013, 0.0014, 0.0913], ["Ge", 0.7471, 0.2485, 0.0896], ["Ge", 0.506, 0.498, 0.0899], ["Ge", 0.7454, 0.7588, 0.0909], ["Ge", 0.121, 0.37, 0.0424], ["Ge", 0.3692, 0.1277, 0.0495], ["Ge", 0.1246, 0.8699, 0.0443], ["Ge", 0.3854, 0.6319, 0.0464], ["Ge", 0.6274, 0.3738, 0.0399], ["Ge", 0.8426, 0.0961, 0.0439], ["Ge", 0.6484, 0.909, 0.0433], ["Ge", 0.872, 0.6268, 0.0495], ["Ge", 0.965, 0.2521, 0.9993], ["Ge", 0.2348, 0.0187, 0.0041], ["Ge", 0.0164, 0.7185, 0.0025], ["Ge", 0.2585, 0.5052, 0.0015], ["Ge", 0.4727, 0.2609, 0.9997], ["Ge", 0.8777, 0.8983, 0.9601], ["Ge", 0.5239, 0.7533, 0.9999], ["Ge", 0.7713, 0.498, 0.9992], ["O", 0.1233, 0.6303, 0.6885], ["O", 0.884, 0.2878, 0.8569], ["O", 0.0677, 0.8297, 0.5827], ["O", 0.8689, 0.502, 0.8605], ["O", 0.0178, 0.0506, 0.7109], ["O", 0.7729, 0.0671, 0.7357], ["O", 0.2657, 0.5611, 0.8538], ["O", 0.8937, 0.2285, 0.6796], ["O", 0.4046, 0.9725, 0.7637], ["O", 0.7319, 0.5538, 0.5517], ["O", 0.1914, 0.0539, 0.5828], ["Al", 0.8349, 0.1791, 0.9021], ["Al", 0.8014, 0.1052, 0.5972], ["O", 0.6461, 0.739, 0.6722], ["O", 0.4215, 0.4928, 0.5895], ["Al", 0.423, 0.9159, 0.9265], ["Al", 0.1027, 0.8145, 0.791], ["Al", 0.5396, 0.0377, 0.7415], ["Al", 0.6968, 0.6757, 0.9329], ["Al", 0.6779, 0.892, 0.6659], ["Sc", 0.076, 0.2151, 0.6961], ["O", 0.1163, 0.3813, 0.7247], ["Al", 0.5334, 0.0592, 0.6367], ["O", 0.783, 0.5452, 0.9436], ["O", 0.1801, 0.7148, 0.5029], ["Sc", 0.6655, 0.868, 0.5526], ["O", 0.807, 0.7884, 0.5776], ["Al", 0.9309, 0.5839, 0.8186], ["O", 0.0322, 0.8233, 0.6683], ["Al", 0.3676, 0.3862, 0.9288], ["Al", 0.233, 0.1733, 0.8633], ["O", 0.3104, 0.0895, 0.8254], ["O", 0.9869, 0.8607, 0.7532], ["Al", 0.1276, 0.6202, 0.9311], ["O", 0.6289, 0.6578, 0.8819], ["O", 0.8961, 0.3962, 0.9879], ["Al", 0.3892, 0.8184, 0.7785], ["O", 0.7506, 0.3001, 0.9225], ["Al", 0.4648, 0.5518, 0.7624], ["O", 0.364, 0.3727, 0.9883], ["O", 0.5159, 0.1862, 0.7599], ["Al", 0.7571, 0.1561, 0.6894], ["O", 0.3552, 0.6888, 0.641], ["O", 0.0631, 0.6538, 0.7995], ["O", 0.8405, 0.4837, 0.7808], ["O", 0.559, 0.9753, 0.5037], ["O", 0.2384, 0.1736, 0.5069], ["O", 0.2224, 0.9292, 0.6664], ["O", 0.2929, 0.5395, 0.7516], ["O", 0.6061, 0.3578, 0.5768], ["Al", 0.7608, 0.3912, 0.5649], ["O", 0.9275, 0.0083, 0.596], ["O", 0.2257, 0.1838, 0.6603], ["Sc", 0.3479, 0.7188, 0.8626], ["O", 0.5096, 0.1135, 0.6888], ["Sc", 0.6691, 0.7885, 0.8308], ["O", 0.882, 0.4627, 0.593], ["Al", 0.9088, 0.8478, 0.6207], ["Sc", 0.8981, 0.4206, 0.9158], ["O", 0.1107, 0.0922, 0.9817], ["O", 0.9686, 0.6223, 0.5393], ["O", 0.4782, 0.5884, 0.8183], ["O", 0.2613, 0.7474, 0.8026], ["O", 0.9715, 0.2248, 0.9405], ["Al", 0.3031, 0.5581, 0.6154], ["O", 0.805, 0.0425, 0.9381], ["O", 0.6396, 0.5868, 0.7346], ["O", 0.0728, 0.889, 0.8407], ["O", 0.1908, 0.7403, 0.9026], ["O", 0.8245, 0.9049, 0.6627], ["O", 0.7203, 0.1165, 0.867], ["Al", 0.7687, 0.643, 0.7645], ["O", 0.6862, 0.2838, 0.7075], ["Al", 0.9759, 0.6825, 0.6851], ["Al", 0.5899, 0.7545, 0.726], ["O", 0.0623, 0.3191, 0.6353], ["Sc", 0.7416, 0.5774, 0.677], ["Al", 0.1001, 0.9214, 0.7084], ["O", 0.8621, 0.6571, 0.7201], ["O", 0.6406, 0.4099, 0.8408], ["O", 0.4793, 0.8263, 0.8261], ["O", 0.3413, 0.9827, 0.9661], ["O", 0.4679, 0.7807, 0.9477], ["O", 0.3755, 0.3675, 0.478], ["Al", 0.2083, 0.5799, 0.7996], ["Sc", 0.4759, 0.0261, 0.837], ["O", 0.8574, 0.8786, 0.4743], ["O", 0.294, 0.2951, 0.5807], ["O", 0.8249, 0.2581, 0.5938], ["O", 0.448, 0.713, 0.7426], ["Al", 0.9696, 0.1894, 0.8251], ["O", 0.5863, 0.9116, 0.7116], ["O", 0.491, 0.444, 0.9018], ["O", 0.1439, 0.6223, 0.9913], ["Al", 0.1024, 0.7013, 0.5504], ["O", 0.7291, 0.2622, 0.7937], ["Sc", 0.84, 0.3471, 0.7335], ["Al", 0.0586, 0.9848, 0.5656], ["Al", 0.179, 0.4364, 0.8673], ["O", 0.5519, 0.7296, 0.5627], ["O", 0.4753, 0.2409, 0.9424], ["O", 0.8215, 0.689, 0.8157], ["Al", 0.7362, 0.1051, 0.8059], ["O", 0.6958, 0.0959, 0.6416], ["Al", 0.6146, 0.6248, 0.5282], ["Al", 0.705, 0.9753, 0.9007], ["O", 0.9862, 0.6975, 0.9472], ["O", 0.1994, 0.182, 0.7515], ["O", 0.8256, 0.3756, 0.5076], ["O", 0.7894, 0.9001, 0.8593], ["O", 0.0392, 0.0022, 0.511], ["Al", 0.9105, 0.3493, 0.6345], ["O", 0.6767, 0.7383, 0.4961], ["O", 0.8977, 0.6717, 0.6346], ["O", 0.8557, 0.4445, 0.6784], ["Al", 0.9354, 0.9534, 0.8557], ["Sc", 0.1868, 0.7628, 0.6404], ["Al", 0.8522, 0.622, 0.5812], ["Al", 0.5576, 0.5299, 0.8611], ["O", 0.9695, 0.2609, 0.7717], ["Al", 0.7928, 0.3896, 0.8272], ["Al", 0.2628, 0.0519, 0.6357], ["O", 0.6304, 0.6478, 0.9844], ["Al", 0.908, 0.9961, 0.7468], ["O", 0.5482, 0.9764, 0.8991], ["O", 0.9605, 0.0981, 0.8762], ["O", 0.5051, 0.3993, 0.7588], ["O", 0.6171, 0.01, 0.797], ["O", 0.2729, 0.5163, 0.9427], ["O", 0.4825, 0.3484, 0.6649], ["O", 0.6141, 0.5532, 0.6335], ["O", 0.6489, 0.2189, 0.4907], ["Al", 0.1998, 0.5001, 0.7058], ["Sc", 0.5249, 0.7104, 0.6247], ["O", 0.0713, 0.4877, 0.9045], ["Al", 0.1242, 0.3063, 0.7772], ["O", 0.2555, 0.454, 0.6539], ["O", 0.7435, 0.8274, 0.9349], ["Sc", 0.4451, 0.362, 0.5439], ["O", 0.3985, 0.0725, 0.6088], ["O", 0.5781, 0.9081, 0.6208], ["Al", 0.3112, 0.1487, 0.5588], ["Al", 0.5917, 0.1159, 0.5251], ["O", 0.1815, 0.0633, 0.8982], ["Al", 0.2152, 0.3155, 0.6292], ["O", 0.1911, 0.9222, 0.7571], ["O", 0.1377, 0.4351, 0.811], ["O", 0.5241, 0.5164, 0.5049], ["O", 0.4578, 0.1813, 0.5384], ["Sc", 0.5925, 0.2826, 0.8946], ["Al", 0.1654, 0.8947, 0.8904], ["Al", 0.5635, 0.2954, 0.7979], ["O", 0.8951, 0.05, 0.804], ["O", 0.6838, 0.7785, 0.7689], ["O", 0.3665, 0.861, 0.476], ["O", 0.1187, 0.2234, 0.8307], ["Al", 0.2691, 0.0568, 0.7715], ["O", 0.0097, 0.928, 0.9192], ["O", 0.3274, 0.8952, 0.8822], ["Al", 0.0517, 0.0867, 0.9277], ["O", 0.2671, 0.3156, 0.8892], ["Al", 0.5277, 0.276, 0.7113], ["Al", 0.5363, 0.426, 0.6229], ["O", 0.5105, 0.2126, 0.844], ["O", 0.6996, 0.0526, 0.5587], ["O", 0.1849, 0.6311, 0.5906]]}, "definitions": "The barrier for holes is the channel's valence edge less the insulator's, and that for electrons is the insulator's conduction edge less the channel's. By our own rule, the glass's valence edge passes over one filled level for every 20 anions, which in oxides usually puts it 0.2 to 0.7 eV under the highest, and with nitrogen can put it further. Its conduction edge passes over up to as many empty levels that are spread over fewer than ten atoms.", "run_times": ["r²SCAN and HSE06 on the channel's crystal in our DFT code (8 atoms): 44 s on 16 vCPUs (Intel Xeon).", "melt, quench and vibrations of the glass with PET-MAD, 6 runs (125 atoms): 2,991 to 3,122 s each on 4 vCPUs (AMD EPYC).", "r²SCAN relaxation of the glass in our DFT code, 6 runs (125 atoms): 108 to 453 s each on 16 vCPUs (AMD EPYC, Intel Xeon).", "levels of the glass in our DFT code, once with HSE06 and twice with dielectric-dependent PBE0, 6 runs (125 atoms): 178 to 411 s each on 16 vCPUs (AMD EPYC, Intel Xeon).", "melt and quench of the insulator on the channel with PET-MAD, 10 runs (254 atoms): 588 to 1,617 s each on 16 vCPUs (AMD EPYC, Intel Xeon).", "r²SCAN relaxation of the stack in our DFT code, 10 runs (254 atoms): 289 to 778 s each on 16 vCPUs (AMD EPYC, Intel Xeon)."]}